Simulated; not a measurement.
{"formula": "Ca5Pd2Ag", "space_group": "I4/mcm", "property": "relaxed structure and formation energy", "method": {"name": "r²SCAN", "program": "dft", "known_error": "On alloys and other crystals with few anions or none in our tests, it missed measured formation enthalpies by 0.05 eV per atom and volumes by 1.5% on average. Its competing phases and elements may have used any of our builds. Put on one zero, their energies agreed within 0.13 meV per atom in nine of ten, but about one magnetic run in fifty ended in another state."}, "notes": ["A learned potential took the relaxation's first steps, and DFT finished it. No distortion of lower symmetry was looked for, except any that an order of spins or orbitals brings, so the crystal may be unstable against one.", "The hull is built from a list of measured and predicted phases of these elements, in the same method. Most of those were relaxed by a learned potential and then loosely by DFT, which in a few left the potential's cell as it was.", "In our tests the cohesive energies of 22 transition metals missed by 0.4 eV per atom on average, and a compound carries its elements' errors in proportion.", "The states at the Fermi level are averaged over about 0.1 eV.", "A label such as Ca1 counts that element's sites, in the structure's order.", "The formation energy is relative to fcc Ca, fcc Pd (ferromagnetic in r²SCAN, unlike the real metal; the moments lower that metal by about 10 meV per Pd atom) and fcc Ag.", "Our list of phases has no other structure of this formula, so none was compared."], "structure": {"cell": {"a": 7.793, "c": 14.471}, "sites": [["Ca", "4c", 0, 0, 0], ["Ca", "16l", 0.1676, 0.6676, 0.1374], ["Pd", "8h", 0.3728, 0.8728, 0], ["Ag", "4a", 0, 0, 0.25]], "relaxed_in": "r²SCAN", "before_relaxation": {"source": "a calculated one from the Alexandria database", "space_group": "I4/mcm", "cell": {"a": 7.841, "c": 14.456}, "sites": [["Ca", "4c", 0, 0, 0], ["Ca", "16l", 0.1667, 0.6667, 0.1375], ["Pd", "8h", 0.3715, 0.8715, 0], ["Ag", "4a", 0, 0, 0.25]]}}, "values": {"formation_energy_eV_per_atom": -0.492, "energy_above_hull_meV_per_atom": 0, "cohesive_energy_eV_per_atom": 3.18, "band_gap_eV": 0.0, "states_at_fermi_level_per_eV_per_atom": 0.63, "unenhanced_sommerfeld_coefficient_mJ_per_K2_per_mol_of_atoms": 1.49, "density_g_per_cm3": 3.94, "volume_Å3_per_atom": 27.46, "magnetic_order": "none", "dimensions_of_bonding": 3, "is_polar": false, "nearest_neighbours_Å": {"Pd–Pd": 2.8, "Ca–Pd": 3.01, "Ca–Ag": 3.33}, "neighbours": {"Ca1": "4 Pd at 3.07 Å, 8 Ca at 3.52 Å and 2 Ag at 3.62 Å", "Ca2": "3 Pd (1 at 3.01 and 2 at 3.05 Å), 2 Ag at 3.33 Å and 4 Ca (2 at 3.52, 1 at 3.69 and 1 at 3.73 Å)", "Pd": "1 Pd at 2.80 Å and 8 Ca (2 at 3.01, 4 at 3.05 and 2 at 3.07 Å)", "Ag": "10 Ca (8 at 3.33 and 2 at 3.62 Å)"}, "lowest_mixture_of_other_formulas": [{"formula": "Ca7Pd3", "space_group": "Pnma", "share_of_atoms": 0.5, "formation_energy_eV_per_atom": -0.503, "structure_is_by_analogy": true}, {"formula": "CaAg", "space_group": "Cmcm", "share_of_atoms": 0.25, "formation_energy_eV_per_atom": -0.306, "structure_is_from": "the Materials Project"}, {"formula": "Ca3Pd2", "space_group": "R-3", "share_of_atoms": 0.25, "formation_energy_eV_per_atom": -0.621, "structure_is_from": "the Materials Project"}], "energy_above_that_mixture_meV_per_atom": -8}, "notes_on_the_results": {"notes": ["The relaxed crystal is itself among the listed phases, one from Alexandria.", "No lower state came from starting with parallel spins."]}, "run_times": {"relaxation_and_ground_state": ["The learned potential PET-MAD, first guess at the structure, which DFT may not use (16 atoms): 16 s on 4 vCPUs (AMD EPYC).", "r²SCAN single point, 5 runs (16 atoms): from 10 s (75 k-points, light settings) to 31 s (75 k-points, spin-polarised, light settings) on 4 vCPUs (Intel Xeon), summing to 1.9 min.", "r²SCAN relaxation (16 atoms, 5×5×5 k-mesh, 5 steps): 11 s on 16 vCPUs (AMD EPYC).", "r²SCAN single point with band energies (16 atoms, 5×5×5 k-mesh, bands at 70 k-points): 21 s on 16 vCPUs (AMD EPYC).", "Together these used 17 vCPU-minutes."]}}